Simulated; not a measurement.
{"formula": "LaPt2P2", "space_group": "P4/nmm", "property": "relaxed structure and formation energy", "method": {"name": "r²SCAN", "program": "our DFT code", "known_error": "On compounds other than oxides and halides in our tests, it missed measured formation enthalpies by 0.06 eV per atom and volumes by 1.6% on average. Its competing phases and elements may have used any of our builds. Put on one zero, their energies agreed within 0.13 meV per atom in nine of ten, but about one magnetic run in fifty ended in another state."}, "notes": ["A learned potential took the relaxation's first steps, and DFT finished it. No distortion of lower symmetry was looked for, except any that an order of spins or orbitals brings, so the crystal may be unstable against one.", "The values with spin–orbit coupling rest on a further run, with no atom moved. All the others leave it out. In our tests on six compounds, our DFT code and VASP differed by 0.01 eV per atom on average in the coupling's effect on the formation energy.", "The hull is built from a list of measured and predicted phases of these elements, in the same method. Most of those were relaxed by a learned potential and then loosely by DFT, which in a few left the potential's cell as it was.", "In our tests the cohesive energies of 22 transition metals missed by 0.4 eV per atom on average, and a compound carries its elements' errors in proportion.", "The states at the Fermi level are averaged over about 0.1 eV.", "A label such as Pt1 counts that element's sites, in the structure's order.", "The formation energy is relative to double hcp La, fcc Pt and black P (measured enthalpies usually start from red P or else from white P, which lies higher)."], "structure": {"origin_choice": 2, "cell": {"a": 4.361, "c": 9.485}, "sites": [["La", "2c", 0.25, 0.25, 0.2527], ["Pt", "2a", 0.75, 0.25, 0], ["Pt", "2c", 0.25, 0.25, 0.6115], ["P", "2b", 0.75, 0.25, 0.5], ["P", "2c", 0.25, 0.25, 0.8684]], "relaxed_in": "r²SCAN", "before_relaxation": {"source": "a calculated one from the Alexandria database", "space_group": "P4/nmm", "origin_choice": 2, "cell": {"a": 4.364, "c": 9.562}, "sites": [["La", "2c", 0.25, 0.25, 0.2533], ["Pt", "2a", 0.75, 0.25, 0], ["Pt", "2c", 0.25, 0.25, 0.6138], ["P", "2b", 0.75, 0.25, 0.5], ["P", "2c", 0.25, 0.25, 0.8681]]}}, "values": {"formation_energy_eV_per_atom": -1.137, "energy_above_hull_meV_per_atom": 95, "cohesive_energy_eV_per_atom": 5.55, "band_gap_eV": 0.0, "states_at_fermi_level_per_eV_per_atom": 0.27, "unenhanced_sommerfeld_coefficient_mJ_per_K2_per_mol_of_atoms": 0.63, "density_g_per_cm3": 10.88, "volume_Å3_per_atom": 18.04, "magnetic_order": "none", "formation_energy_with_spin_orbit_eV_per_atom": -1.121, "band_gap_with_spin_orbit_eV": 0.0, "states_at_fermi_level_with_spin_orbit_per_eV_per_atom": 0.28, "dimensions_of_bonding": 3, "is_polar": false, "nearest_neighbours_Å": {"Pt–P": 2.42, "La–P": 3.2}, "neighbours": {"La": "8 P (4 at 3.20 and 4 at 3.29 Å) and 9 Pt (4 at 3.24, 4 at 3.34 and 1 at 3.40 Å) [1 more P at 3.64 Å]", "Pt1": "4 P at 2.51 Å, 4 Pt at 3.08 Å and 4 La at 3.24 Å [PtP₄ tetrahedron, angles 104 to 120°]", "Pt2": "5 P (4 at 2.42 and 1 at 2.44 Å) and 5 La (4 at 3.34 and 1 at 3.40 Å) [distorted PtP₅ square pyramid]", "P1": "4 Pt at 2.42 Å and 4 La at 3.20 Å", "P2": "5 Pt (1 at 2.44 and 4 at 2.51 Å) and 4 La at 3.29 Å"}, "lowest_mixture_of_other_formulas": [{"formula": "La2Pt4P3", "space_group": "I-4m2", "share_of_atoms": 0.6, "formation_energy_eV_per_atom": -1.27, "structure_is_by_analogy": true}, {"formula": "PtP2", "space_group": "Pa-3", "share_of_atoms": 0.2, "formation_energy_eV_per_atom": -0.794, "structure_is_from": "the Materials Project"}, {"formula": "LaPtP", "space_group": "P6_3/mmc", "share_of_atoms": 0.2, "formation_energy_eV_per_atom": -1.553, "structure_is_from": "the Materials Project"}], "energy_above_that_mixture_meV_per_atom": 95}, "notes_on_the_results": {"notes": ["Through its 8 P, La shares faces with 4 La and 5 Pt, edges with 4 La and 4 Pt, and corners with 4 La and 12 Pt. Through its 4 P, Pt1 shares edges with 4 La and 4 Pt, and corners with 8 La and 8 Pt (Pt–P–Pt 120°). Through its 5 P, Pt2 shares faces with 5 La, edges with 4 Pt, and corners with 4 La and 8 Pt (Pt–P–Pt 120 to 128°).", "Another structure of this formula, one built by analogy with a form of PrPt₂P₂, in space group I4/mmm, lies 11 meV per atom below the crystal. That structure has a formation energy of −1.148 eV per atom and 18.0 Å³ per atom, and is listed with 10 atoms in its primitive cell. On its own mesh of k-points, that structure's gap is zero in r²SCAN.", "No lower state came from starting with parallel spins.", "Its electrons could fill whole bands, but these overlap the next by at least 1.78 eV."]}, "run_times": {"relaxation_and_ground_state": ["The learned potential PET-MAD, first guess at the structure, which DFT may not use (10 atoms): 11 s on 4 vCPUs (AMD EPYC).", "Our DFT code, r²SCAN single point, 5 runs (10 atoms): from 8 s (192 k-points, light settings) to 38 s (486 k-points) on 4 vCPUs (Intel Xeon), summing to 1.7 min.", "Our DFT code, r²SCAN relaxation (10 atoms, 196 k-points, 7 steps): 21 s on 4 vCPUs (Intel Xeon).", "Our DFT code, r²SCAN single point with band energies (10 atoms, 294 k-points, bands at 126 k-points): 12 s on 16 vCPUs (Intel Xeon).", "Our DFT code, r²SCAN single point with density of states (10 atoms, 147 k-points, 1,176-point k-mesh for the density of states): 34 s on 4 vCPUs (Intel Xeon).", "Our DFT code, r²SCAN+SOC single point with density of states (10 atoms, 147 k-points, 1,176-point k-mesh for the density of states): 53 s on 16 vCPUs (Intel Xeon).", "Together these used 29 vCPU-minutes."]}}